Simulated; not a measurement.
{"material": "amorphous Hf₀.₇Ti₀.₃O₂ on Si₃Ge", "family": "amorphous insulators on silicon, germanium and other cubic channels", "design": {"channel": "Si3Ge", "host": "Hf", "guest": "Ti", "share": 0.3, "nitrogen": 0}, "what": "one periodic stack of amorphous Hf₀.₇Ti₀.₃O₂ and Si₃Ge(001), with two interfaces", "formula": "Hf26Ti11Ge24O90Si64", "method": "A stack is periodic, with two abrupt interfaces on Si₃Ge(001), and has no native oxide, interlayer, hydrogen or fixed charge. The insulator has just enough extra anions to take the electrons of the faces' cut bonds. The channel is an unstrained, ordered cell of eight atoms, and not a random alloy. The insulator was melted and quenched between the faces by the learned potential PET-MAD, with every mass set to 25 u, under restraints that keep the channel whole, its back bonds free of anions, the anions apart and the film unpolarised. Then r²SCAN relaxed it for up to about eight steps at one k-point, with the channel's inner planes held, and lined up the two sides by the potentials at their atoms. The insulator's edges are medians over 6 cells of the glass alone, which PET-MAD quenched and r²SCAN relaxed. They are from PBE0 with 1/ε∞ of exact exchange, in one snapshot of PET-MAD's zero-point and 300 K vibrations. The channel's edges are HSE06's at r²SCAN's lattice, with the valence edge raised as spin–orbit coupling raises r²SCAN's. The code is our DFT code, but for the channel's lattice and spin–orbit shift and the glass's ε∞, which are VASP's.", "check_against_measurements": {"summary": "This method failed its check, against internal photoemission from one group on 12 channels and photoemission from seven groups on silicon. Between channels, a change in the insulator's conduction edge over the channel's valence edge was 0.68 eV off (root mean square), where 0.5 was allowed and predicting no change gives 0.70. A change of insulator was 0.69 eV off for electrons, against 0.64, and 0.87 for holes, against 0.92. Without silica, both were about twice as far off as predicting no change. Against internal photoemission, the conduction edges of insulators other than silica lay 0.5 eV too low on silicon, on average, and 0.5 eV too high on germanium. Barriers for holes were 0.7 eV too high on average, and Al₂O₃'s and HfO₂'s on silicon 0.9 to 2.3 eV too high. Nine of the alloy channels weren't compared, SiGe among them. The channel's gap, which the barrier for electrons subtracts, is unchecked, as are the density, the permittivity and the bonds.", "properties": {}}, "caveats": ["The potential feels no long-range field, and it sets where the ions near the interface end up, and so the interface's dipole. Melting eight pairs again in r²SCAN moved their mean barriers by up to 0.7 eV, and the standard errors leave that out.", "A stack has a gap if r²SCAN gives it over 0.3 eV at its one k-point. The others are averaged in, and the mean is unsound if they are the majority.", "By our own rule, a cell is partly crystallised if its cations' strongest Bragg peak is over half a perfect crystal's. Glassy ones have 0.15 to 0.4 of it, and some lie between.", "The hybrid's gaps of these glasses can miss those of real films by about 2 eV either way. Silica's is 9.9 eV against a measured 8.9 (Afanas'ev and Stesmans, 2000)."], "against_photoemission": "This very pair wasn't compared. In the check's HfO₂ on Si, the insulator's conduction edge over the channel's valence edge is 0.65 eV below the median of 3 series of measurements (whose values span 0.1 eV), and the barrier for holes is 1.12 eV above the median of 6 series of measurements (whose values span 0.6 eV). In the check's Hf₀.₇Si₀.₃O₂ on Si, the insulator's conduction edge over the channel's valence edge is 0.37 eV below the median of 2 series of measurements (whose values span 0.5 eV), and the barrier for holes is 1.20 eV above the median of 2 series of measurements (whose values span 0.6 eV). In the check's Hf₀.₉Si₀.₁O₂ on Si, the insulator's conduction edge over the channel's valence edge is 0.25 eV below one group's measured value, and the barrier for holes is 0.63 eV above one group's measured value. This design may miss by another amount.", "this_stack": {"electron_barrier_ev": 1.002, "hole_barrier_ev": 3.375, "r2scan_gap_at_one_k_point_ev": 0.588}, "mean_of_all_stacks": {"electron_barrier_ev": 0.998, "hole_barrier_ev": 3.378, "percent_with_a_gap": 80.0}, "partly_crystallised": false, "strongest_bragg_peak_of_the_cations": 0.283, "mean_atom_of_the_channel_faces": {"bonds_to_insulator_anions": 2.062, "bonds_to_insulator_cations": 0.0, "bonds_along_the_face": 0.0, "share_with_under_four_bonds": 0.0}, "largest_force_left_ev_angstrom": 0.258, "quench_ps": 14.7, "structure_from_learned_potential": {"lattice_angstrom": [[10.99, 0.0, 0.0], [0.0, 10.99, 0.0], [0.0, 0.0, 29.353]], "sites_fractional": [["Si", 0.0162, 0.0266, 0.4706], ["Si", 0.2402, 0.212, 0.4791], ["Si", 0.9821, 0.4738, 0.4684], ["Si", 0.2725, 0.7741, 0.4652], ["Si", 0.4845, 0.972, 0.4665], ["Si", 0.7693, 0.2754, 0.4749], ["Si", 0.5205, 0.5327, 0.468], ["Si", 0.7396, 0.7217, 0.474], ["Ge", 0.1351, 0.3642, 0.4281], ["Si", 0.3778, 0.1218, 0.4244], ["Ge", 0.1214, 0.8808, 0.4229], ["Si", 0.3828, 0.6349, 0.4198], ["Ge", 0.6228, 0.3747, 0.4259], ["Si", 0.8755, 0.1342, 0.4252], ["Ge", 0.6331, 0.8645, 0.4241], ["Si", 0.8796, 0.6223, 0.4236], ["Si", 0.0027, 0.251, 0.3762], ["Ge", 0.2511, 0.0032, 0.3744], ["Si", 0.9998, 0.7497, 0.3761], ["Ge", 0.252, 0.5, 0.3771], ["Si", 0.4995, 0.2498, 0.377], ["Ge", 0.7534, 0.0032, 0.3771], ["Si", 0.5047, 0.7534, 0.3728], ["Ge", 0.75, 0.4997, 0.3755], ["Si", 0.1236, 0.1264, 0.3276], ["Si", 0.3764, 0.3736, 0.3276], ["Si", 0.1236, 0.6264, 0.3276], ["Si", 0.3764, 0.8736, 0.3276], ["Si", 0.6236, 0.1264, 0.3276], ["Si", 0.8764, 0.3736, 0.3276], ["Si", 0.6236, 0.6264, 0.3276], ["Si", 0.8764, 0.8736, 0.3276], ["Si", 0.9986, 0.0014, 0.2818], ["Si", 0.2514, 0.2486, 0.2818], ["Si", 0.9986, 0.5014, 0.2818], ["Si", 0.2514, 0.7486, 0.2818], ["Si", 0.4986, 0.0014, 0.2818], ["Si", 0.7514, 0.2486, 0.2818], ["Si", 0.4986, 0.5014, 0.2818], ["Si", 0.7514, 0.7486, 0.2818], ["Ge", 0.1236, 0.3736, 0.235], ["Si", 0.3764, 0.1264, 0.235], ["Ge", 0.1236, 0.8736, 0.235], ["Si", 0.3764, 0.6264, 0.235], ["Ge", 0.6236, 0.3736, 0.235], ["Si", 0.8764, 0.1264, 0.235], ["Ge", 0.6236, 0.8736, 0.235], ["Si", 0.8764, 0.6264, 0.235], ["Si", 0.9986, 0.2486, 0.1872], ["Ge", 0.2514, 0.0014, 0.1872], ["Si", 0.9986, 0.7486, 0.1872], ["Ge", 0.2514, 0.5014, 0.1872], ["Si", 0.4986, 0.2486, 0.1872], ["Ge", 0.7514, 0.0014, 0.1872], ["Si", 0.4986, 0.7486, 0.1872], ["Ge", 0.7514, 0.5014, 0.1872], ["Si", 0.1236, 0.1264, 0.1404], ["Si", 0.3764, 0.3736, 0.1404], ["Si", 0.1236, 0.6264, 0.1404], ["Si", 0.3764, 0.8736, 0.1404], ["Si", 0.6236, 0.1264, 0.1404], ["Si", 0.8764, 0.3736, 0.1404], ["Si", 0.6236, 0.6264, 0.1404], ["Si", 0.8764, 0.8736, 0.1404], ["Si", 0.9968, 0.9998, 0.0944], ["Si", 0.2506, 0.251, 0.0939], ["Si", 0.9959, 0.5001, 0.0927], ["Si", 0.2501, 0.7494, 0.0956], ["Si", 0.5005, 0.9973, 0.0959], ["Si", 0.7502, 0.2524, 0.0933], ["Si", 0.5014, 0.4962, 0.0936], ["Si", 0.7555, 0.7451, 0.0934], ["Ge", 0.1135, 0.3649, 0.0465], ["Si", 0.3853, 0.1288, 0.0506], ["Ge", 0.112, 0.8603, 0.0483], ["Si", 0.378, 0.6281, 0.0511], ["Ge", 0.6223, 0.3707, 0.0426], ["Si", 0.8792, 0.1302, 0.0484], ["Ge", 0.6172, 0.8624, 0.0501], ["Si", 0.8729, 0.6211, 0.0422], ["Si", 0.9803, 0.2564, 0.9949], ["Ge", 0.2298, 0.017, 0.0129], ["Si", 0.0244, 0.7127, 0.9952], ["Ge", 0.2379, 0.5113, 0.007], ["Si", 0.5272, 0.2132, 0.9981], ["Ge", 0.7376, 0.0054, 0.0082], ["Si", 0.5078, 0.73, 0.0001], ["Ge", 0.726, 0.5168, 0.9908], ["Ti", 0.8257, 0.9, 0.678], ["O", 0.5764, 0.8806, 0.7816], ["Ti", 0.8568, 0.3385, 0.7904], ["O", 0.0182, 0.3955, 0.78], ["O", 0.2378, 0.4244, 0.708], ["O", 0.4433, 0.082, 0.6043], ["Ti", 0.6165, 0.3606, 0.7325], ["Ti", 0.9055, 0.7699, 0.796], ["O", 0.1663, 0.972, 0.6773], ["O", 0.7267, 0.7325, 0.8946], ["O", 0.5022, 0.8936, 0.8733], ["O", 0.9575, 0.261, 0.8498], ["O", 0.6297, 0.193, 0.7221], ["O", 0.3124, 0.3823, 0.6155], ["O", 0.9379, 0.0303, 0.698], ["Hf", 0.106, 0.0012, 0.7447], ["O", 0.2943, 0.5833, 0.7746], ["O", 0.7971, 0.7712, 0.5215], ["Ti", 0.1315, 0.6195, 0.551], ["O", 0.1227, 0.1277, 0.9911], ["O", 0.2916, 0.4677, 0.8611], ["Hf", 0.6076, 0.262, 0.8519], ["O", 0.4492, 0.9464, 0.6874], ["O", 0.678, 0.3403, 0.797], ["O", 0.5485, 0.6135, 0.8129], ["O", 0.0384, 0.4639, 0.9028], ["O", 0.4584, 0.3683, 0.7597], ["Hf", 0.4435, 0.4822, 0.5793], ["O", 0.6307, 0.6239, 0.4856], ["Ti", 0.0742, 0.1116, 0.6509], ["O", 0.7059, 0.0004, 0.6939], ["Hf", 0.1306, 0.5323, 0.7572], ["O", 0.7995, 0.9362, 0.9595], ["O", 0.4227, 0.2279, 0.8569], ["O", 0.1271, 0.1173, 0.4863], ["Hf", 0.1433, 0.8507, 0.628], ["O", 0.2951, 0.2287, 0.5308], ["O", 0.8217, 0.46, 0.8464], ["Hf", 0.6813, 0.3049, 0.587], ["O", 0.4448, 0.4923, 0.5125], ["O", 0.361, 0.0995, 0.7741], ["O", 0.1475, 0.1677, 0.7161], ["Hf", 0.3011, 0.2627, 0.7297], ["Ti", 0.9312, 0.6623, 0.6979], ["O", 0.234, 0.886, 0.7622], ["O", 0.9914, 0.2233, 0.9392], ["O", 0.7363, 0.245, 0.8959], ["O", 0.8069, 0.7724, 0.7263], ["O", 0.4436, 0.743, 0.7337], ["O", 0.7195, 0.2426, 0.5254], ["O", 0.8778, 0.3655, 0.9827], ["O", 0.2393, 0.7393, 0.8914], ["O", 0.0769, 0.4892, 0.6092], ["Hf", 0.6481, 0.5512, 0.6557], ["O", 0.7934, 0.8736, 0.619], ["O", 0.8757, 0.378, 0.4831], ["O", 0.2068, 0.2526, 0.8898], ["O", 0.3079, 0.4523, 0.9586], ["Ti", 0.3382, 0.2248, 0.5918], ["O", 0.1035, 0.5608, 0.8278], ["O", 0.0387, 0.5231, 0.5161], ["Hf", 0.8715, 0.3608, 0.9106], ["O", 0.2519, 0.9772, 0.9535], ["Ti", 0.2911, 0.1484, 0.8286], ["Ti", 0.947, 0.4201, 0.639], ["O", 0.1344, 0.6203, 0.98], ["O", 0.038, 0.7463, 0.579], ["O", 0.8381, 0.5571, 0.6602], ["Hf", 0.6245, 0.7068, 0.7521], ["O", 0.2563, 0.9027, 0.5811], ["O", 0.7029, 0.1724, 0.6343], ["O", 0.4329, 0.8029, 0.962], ["O", 0.6448, 0.5361, 0.7296], ["O", 0.2508, 0.7146, 0.6593], ["O", 0.984, 0.7469, 0.9425], ["O", 0.4098, 0.2087, 0.6806], ["O", 0.8603, 0.1677, 0.7752], ["O", 0.4981, 0.8134, 0.6009], ["O", 0.242, 0.3039, 0.7986], ["O", 0.9868, 0.7901, 0.6701], ["O", 0.2691, 0.0247, 0.8716], ["Hf", 0.9016, 0.8654, 0.5645], ["O", 0.5336, 0.4356, 0.8732], ["Hf", 0.3717, 0.3589, 0.9076], ["O", 0.6193, 0.3772, 0.6683], ["O", 0.7986, 0.9466, 0.8488], ["Hf", 0.1126, 0.3785, 0.8449], ["Hf", 0.5469, 0.1003, 0.6661], ["O", 0.9997, 0.0027, 0.8918], ["Hf", 0.4064, 0.9178, 0.7522], ["O", 0.2762, 0.5878, 0.5803], ["Hf", 0.8122, 0.174, 0.7021], ["Hf", 0.9407, 0.0745, 0.8296], ["Hf", 0.4115, 0.4925, 0.8089], ["Hf", 0.688, 0.5788, 0.8624], ["O", 0.0598, 0.5496, 0.6912], ["O", 0.4972, 0.3036, 0.5796], ["O", 0.6284, 0.4968, 0.5895], ["O", 0.1912, 0.176, 0.6177], ["Ti", 0.6258, 0.9392, 0.8373], ["O", 0.4489, 0.5732, 0.6452], ["O", 0.4673, 0.2542, 0.951], ["O", 0.9985, 0.67, 0.7597], ["O", 0.9514, 0.9771, 0.5161], ["O", 0.5329, 0.0153, 0.5158], ["O", 0.6269, 0.11, 0.9867], ["O", 0.6033, 0.6299, 0.9824], ["Hf", 0.227, 0.526, 0.6483], ["Hf", 0.4243, 0.9352, 0.5636], ["O", 0.9587, 0.2526, 0.6615], ["O", 0.1132, 0.0941, 0.8072], ["Hf", 0.3478, 0.8729, 0.9074], ["O", 0.0157, 0.9873, 0.6105], ["O", 0.9671, 0.7505, 0.8548], ["Hf", 0.1325, 0.1008, 0.9204], ["O", 0.375, 0.8719, 0.4889], ["O", 0.6084, 0.0931, 0.828], ["O", 0.2023, 0.7079, 0.5066], ["O", 0.7495, 0.4995, 0.9298], ["O", 0.8123, 0.3523, 0.7287], ["Hf", 0.0905, 0.6417, 0.8886], ["O", 0.7576, 0.6963, 0.8062], ["Hf", 0.4413, 0.7566, 0.6619], ["O", 0.847, 0.3832, 0.5963], ["O", 0.6197, 0.7252, 0.6785], ["O", 0.9612, 0.927, 0.7825], ["Hf", 0.8579, 0.8516, 0.9059]]}, "structure_after_r2scan": {"lattice_angstrom": [[10.99, 0.0, 0.0], [0.0, 10.99, 0.0], [0.0, 0.0, 29.353]], "sites_fractional": [["Si", 0.0134, 0.0276, 0.4685], ["Si", 0.2357, 0.2142, 0.4758], ["Si", 0.9803, 0.4747, 0.467], ["Si", 0.2707, 0.7743, 0.4628], ["Si", 0.4802, 0.9719, 0.467], ["Si", 0.7671, 0.2778, 0.4712], ["Si", 0.5181, 0.5387, 0.4675], ["Si", 0.7402, 0.724, 0.4714], ["Ge", 0.1335, 0.367, 0.4271], ["Si", 0.3772, 0.1223, 0.4245], ["Ge", 0.1176, 0.8799, 0.4224], ["Si", 0.3819, 0.6364, 0.4185], ["Ge", 0.617, 0.3772, 0.4258], ["Si", 0.8732, 0.135, 0.4239], ["Ge", 0.6311, 0.8687, 0.4244], ["Si", 0.8796, 0.6237, 0.4228], ["Si", 0.0024, 0.251, 0.3755], ["Ge", 0.2506, 0.0026, 0.3742], ["Si", 0.9989, 0.7489, 0.3749], ["Ge", 0.2522, 0.5005, 0.3761], ["Si", 0.4983, 0.2494, 0.3763], ["Ge", 0.7527, 0.0033, 0.376], ["Si", 0.5057, 0.7547, 0.3724], ["Ge", 0.7491, 0.4998, 0.3752], ["Si", 0.1236, 0.1264, 0.3276], ["Si", 0.3764, 0.3736, 0.3276], ["Si", 0.1236, 0.6264, 0.3276], ["Si", 0.3764, 0.8736, 0.3276], ["Si", 0.6236, 0.1264, 0.3276], ["Si", 0.8764, 0.3736, 0.3276], ["Si", 0.6236, 0.6264, 0.3276], ["Si", 0.8764, 0.8736, 0.3276], ["Si", 0.9986, 0.0014, 0.2818], ["Si", 0.2514, 0.2486, 0.2818], ["Si", 0.9986, 0.5014, 0.2818], ["Si", 0.2514, 0.7486, 0.2818], ["Si", 0.4986, 0.0014, 0.2818], ["Si", 0.7514, 0.2486, 0.2818], ["Si", 0.4986, 0.5014, 0.2818], ["Si", 0.7514, 0.7486, 0.2818], ["Ge", 0.1236, 0.3736, 0.235], ["Si", 0.3764, 0.1264, 0.235], ["Ge", 0.1236, 0.8736, 0.235], ["Si", 0.3764, 0.6264, 0.235], ["Ge", 0.6236, 0.3736, 0.235], ["Si", 0.8764, 0.1264, 0.235], ["Ge", 0.6236, 0.8736, 0.235], ["Si", 0.8764, 0.6264, 0.235], ["Si", 0.9986, 0.2486, 0.1872], ["Ge", 0.2514, 0.0014, 0.1872], ["Si", 0.9986, 0.7486, 0.1872], ["Ge", 0.2514, 0.5014, 0.1872], ["Si", 0.4986, 0.2486, 0.1872], ["Ge", 0.7514, 0.0014, 0.1872], ["Si", 0.4986, 0.7486, 0.1872], ["Ge", 0.7514, 0.5014, 0.1872], ["Si", 0.1236, 0.1264, 0.1404], ["Si", 0.3764, 0.3736, 0.1404], ["Si", 0.1236, 0.6264, 0.1404], ["Si", 0.3764, 0.8736, 0.1404], ["Si", 0.6236, 0.1264, 0.1404], ["Si", 0.8764, 0.3736, 0.1404], ["Si", 0.6236, 0.6264, 0.1404], ["Si", 0.8764, 0.8736, 0.1404], ["Si", 0.997, 0.9995, 0.0941], ["Si", 0.2504, 0.251, 0.0942], ["Si", 0.9975, 0.4989, 0.0927], ["Si", 0.2506, 0.7492, 0.0952], ["Si", 0.5024, 0.9958, 0.0961], ["Si", 0.7498, 0.2535, 0.0928], ["Si", 0.4996, 0.4993, 0.0925], ["Si", 0.7537, 0.7472, 0.0934], ["Ge", 0.1179, 0.367, 0.0451], ["Si", 0.385, 0.1265, 0.0517], ["Ge", 0.1137, 0.861, 0.0473], ["Si", 0.3794, 0.6342, 0.0481], ["Ge", 0.6213, 0.373, 0.0413], ["Si", 0.8796, 0.1305, 0.0479], ["Ge", 0.6196, 0.8657, 0.0477], ["Si", 0.8735, 0.6223, 0.0434], ["Si", 0.9836, 0.2554, 0.9959], ["Ge", 0.2351, 0.0143, 0.0126], ["Si", 0.0218, 0.7135, 0.9964], ["Ge", 0.2396, 0.516, 0.0052], ["Si", 0.5232, 0.2122, 0.9998], ["Ge", 0.7374, 0.0118, 0.0062], ["Si", 0.5123, 0.735, 0.9966], ["Ge", 0.7288, 0.5232, 0.9914], ["Ti", 0.8377, 0.8974, 0.6757], ["O", 0.6145, 0.8802, 0.782], ["Ti", 0.8608, 0.3372, 0.7956], ["O", 0.0208, 0.3972, 0.7821], ["O", 0.2414, 0.4229, 0.7089], ["O", 0.4227, 0.0871, 0.6054], ["Ti", 0.6248, 0.354, 0.734], ["Ti", 0.9109, 0.773, 0.8001], ["O", 0.1747, 0.9697, 0.6747], ["O", 0.7038, 0.7648, 0.8858], ["O", 0.464, 0.8718, 0.85], ["O", 0.9579, 0.2582, 0.85], ["O", 0.6379, 0.186, 0.7213], ["O", 0.311, 0.3838, 0.616], ["O", 0.9503, 0.0232, 0.7], ["Hf", 0.1234, 0.9963, 0.7436], ["O", 0.3022, 0.5777, 0.7753], ["O", 0.8004, 0.7722, 0.5187], ["Ti", 0.1314, 0.6194, 0.5487], ["O", 0.1286, 0.1278, 0.991], ["O", 0.2977, 0.4624, 0.8598], ["Hf", 0.6123, 0.2424, 0.8567], ["O", 0.4596, 0.9456, 0.6982], ["O", 0.6818, 0.3124, 0.8007], ["O", 0.5571, 0.6114, 0.8153], ["O", 0.0415, 0.4587, 0.9036], ["O", 0.4658, 0.3649, 0.7609], ["Hf", 0.4413, 0.4866, 0.5801], ["O", 0.6315, 0.6268, 0.4836], ["Ti", 0.0761, 0.108, 0.6511], ["O", 0.7216, 0.0046, 0.6897], ["Hf", 0.1347, 0.5357, 0.7603], ["O", 0.7944, 0.9481, 0.9548], ["O", 0.4274, 0.2252, 0.8576], ["O", 0.1248, 0.1178, 0.4832], ["Hf", 0.1458, 0.8459, 0.627], ["O", 0.2873, 0.2361, 0.5279], ["O", 0.8209, 0.458, 0.8455], ["Hf", 0.6724, 0.2993, 0.5829], ["O", 0.4435, 0.5067, 0.5134], ["O", 0.3694, 0.097, 0.7773], ["O", 0.1556, 0.165, 0.7147], ["Hf", 0.3055, 0.2634, 0.7309], ["Ti", 0.9358, 0.66, 0.6999], ["O", 0.2491, 0.881, 0.7617], ["O", 0.994, 0.222, 0.94], ["O", 0.7359, 0.253, 0.9024], ["O", 0.8137, 0.7731, 0.7248], ["O", 0.457, 0.741, 0.7404], ["O", 0.7149, 0.2419, 0.5211], ["O", 0.8818, 0.3663, 0.9831], ["O", 0.2352, 0.7393, 0.8933], ["O", 0.0724, 0.4791, 0.6131], ["Hf", 0.6474, 0.5456, 0.6569], ["O", 0.7969, 0.8653, 0.6178], ["O", 0.8717, 0.3809, 0.4806], ["O", 0.2107, 0.2521, 0.8907], ["O", 0.3098, 0.4656, 0.9551], ["Ti", 0.3307, 0.2297, 0.589], ["O", 0.1103, 0.5609, 0.831], ["O", 0.0366, 0.5193, 0.5158], ["Hf", 0.8755, 0.3609, 0.9128], ["O", 0.2567, 0.9754, 0.9526], ["Ti", 0.2943, 0.1488, 0.8297], ["Ti", 0.939, 0.4103, 0.6393], ["O", 0.1281, 0.6197, 0.9769], ["O", 0.0385, 0.7444, 0.5768], ["O", 0.8411, 0.5498, 0.6633], ["Hf", 0.6381, 0.7029, 0.7525], ["O", 0.2501, 0.8966, 0.5771], ["O", 0.6704, 0.1586, 0.6229], ["O", 0.4501, 0.8066, 0.9543], ["O", 0.6466, 0.5295, 0.7315], ["O", 0.2553, 0.716, 0.66], ["O", 0.9748, 0.7491, 0.9442], ["O", 0.4159, 0.2101, 0.6833], ["O", 0.8681, 0.1601, 0.7769], ["O", 0.4932, 0.834, 0.6098], ["O", 0.2441, 0.3011, 0.799], ["O", 0.9919, 0.7831, 0.6685], ["O", 0.2668, 0.0244, 0.8719], ["Hf", 0.9033, 0.8642, 0.5627], ["O", 0.5413, 0.4308, 0.8741], ["Hf", 0.3782, 0.3614, 0.9084], ["O", 0.6256, 0.3713, 0.6702], ["O", 0.8209, 0.9266, 0.8405], ["Hf", 0.1182, 0.3777, 0.8462], ["Hf", 0.5461, 0.0956, 0.6676], ["O", 0.0013, 0.0013, 0.8925], ["Hf", 0.4239, 0.9114, 0.7653], ["O", 0.2702, 0.5882, 0.5813], ["Hf", 0.8236, 0.1642, 0.7097], ["Hf", 0.9525, 0.0655, 0.8278], ["Hf", 0.4209, 0.4891, 0.8098], ["Hf", 0.6911, 0.5803, 0.8634], ["O", 0.0703, 0.5575, 0.6942], ["O", 0.4888, 0.3081, 0.5745], ["O", 0.6257, 0.4944, 0.5908], ["O", 0.1821, 0.1796, 0.6151], ["Ti", 0.6328, 0.9011, 0.8432], ["O", 0.4519, 0.577, 0.6459], ["O", 0.4575, 0.2509, 0.9531], ["O", 0.003, 0.6726, 0.762], ["O", 0.9516, 0.9786, 0.5149], ["O", 0.5267, 0.0122, 0.517], ["O", 0.6229, 0.1119, 0.9849], ["O", 0.608, 0.6342, 0.9785], ["Hf", 0.225, 0.5252, 0.6499], ["Hf", 0.4188, 0.9395, 0.5662], ["O", 0.9513, 0.2433, 0.6632], ["O", 0.1221, 0.0933, 0.8061], ["Hf", 0.3466, 0.8706, 0.9036], ["O", 0.0138, 0.9826, 0.6114], ["O", 0.9685, 0.7417, 0.858], ["Hf", 0.1364, 0.1015, 0.9218], ["O", 0.3709, 0.8717, 0.4867], ["O", 0.6246, 0.0609, 0.8504], ["O", 0.2029, 0.7019, 0.5037], ["O", 0.7628, 0.5143, 0.9295], ["O", 0.8142, 0.3479, 0.7334], ["Hf", 0.0904, 0.6372, 0.8934], ["O", 0.7709, 0.6814, 0.8053], ["Hf", 0.4437, 0.7604, 0.6691], ["O", 0.8411, 0.3742, 0.5962], ["O", 0.6234, 0.7202, 0.6803], ["O", 0.9832, 0.9212, 0.7814], ["Hf", 0.8646, 0.8606, 0.9052]]}, "definitions": "The barrier for holes is the channel's valence edge less the insulator's, and that for electrons is the insulator's conduction edge less the channel's. By our own rule, the glass's valence edge passes over one filled level for every 20 anions, which in oxides usually puts it 0.2 to 0.7 eV under the highest, and with nitrogen can put it further. Its conduction edge passes over up to as many empty levels that are spread over fewer than ten atoms.", "run_times": ["r²SCAN and HSE06 on the channel's crystal in our DFT code (8 atoms): 120 s on 16 vCPUs (Intel Xeon).", "melt, quench and vibrations of the glass with PET-MAD, 6 runs (99 atoms): 1,071 to 1,687 s each on 4 vCPUs (AMD EPYC, Intel Xeon).", "r²SCAN relaxation of the glass in our DFT code, 6 runs (99 atoms): 210 to 593 s each on 16 vCPUs (AMD EPYC).", "levels of the glass in our DFT code, once with HSE06 and twice with dielectric-dependent PBE0, 6 runs (99 atoms): 359 to 707 s each on 16 vCPUs (AMD EPYC, Intel Xeon).", "melt and quench of the insulator on the channel with PET-MAD, 10 runs (215 atoms): 552 to 2,892 s each on 16 vCPUs (AMD EPYC, Intel Xeon).", "r²SCAN relaxation of the stack in our DFT code, 10 runs (215 atoms): 190 to 513 s each on 16 vCPUs (AMD EPYC, Intel Xeon)."]}